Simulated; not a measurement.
{"formula": "Cs2SnSe4", "space_group": "C2/m", "property": "orbital make-up of the electronic states", "method": {"name": "r²SCAN+rVV10, with Löwdin's projections of the states", "program": "our DFT code", "known_error": "In our tests on 61 crystals, our DFT code and VASP agreed within 0.05 eV on a centre and 1 point on a share nine times in ten, but another choice of orbitals often changes a share by 10 to 60% of itself, and typically moves a centre by 0.1 eV, or by 0.3 for an early metal's d and 0.7 for a metal's p."}, "notes": ["Our DFT code projects the states on free atoms' orbitals, made orthogonal by Löwdin's method, and our own script averages over energy, so counts and shares are approximate.", "A shell's centre is the mean energy of the middle 80% of its filled states, over all its element's atoms, and its marks are the means around their 10% and 90% points. Its count includes its share of the bonds, so a formally empty shell has one too.", "Energies are from the valence-band top, and states are counted down to −17 eV. A shell may have gaps between its marks, so its centre is a mean and needn't be a level. Weight in a distant band can pull a mark far out, and the centre too.", "The shares of the highest filled and the lowest empty state are means over any states that are degenerate with them. Those within 0.3 eV can differ, since a flatter band nearby can outweigh that state.", "The rest of the states lies in shells that aren't named, such as most elements' outer s, or in no orbital, as between the atoms. Most metals' empty p shells aren't projected on, so their neighbours' counts and shares take in part of that weight.", "The empty d shell of Cs isn't projected on, so the other atoms' shares take in part of that weight.", "These states are calculated without spin–orbit coupling, which would split Cs 5p, Se 4p and Sn 5p.", "The remaining notes are on the crystal's structure and ground state.", "The gap in r²SCAN+rVV10 is typically 20 to 30% too narrow, by our tests."], "caution": "The crystal's structure or ground state is in some doubt; see the notes after the results.", "values": {"filled_shells": {"Cs 5p": {"electrons_per_atom": 6.0, "centre_eV": -8.02, "lower_mark_eV": -8.1, "upper_mark_eV": -7.9}, "Sn 5s": {"electrons_per_atom": 1.2, "centre_eV": -7.96, "lower_mark_eV": -12.9, "upper_mark_eV": -5.5}, "Sn 5p": {"electrons_per_atom": 2.1, "centre_eV": null, "lower_mark_eV": null, "upper_mark_eV": -1.7}, "Se 4p": {"electrons_per_atom": 4.6, "centre_eV": -1.92, "lower_mark_eV": -5.1, "upper_mark_eV": -0.6}}, "shares_within_0.3_eV_of_the_valence_band_top_percent": {"Se 4p": 95, "Sn 5p": 1, "the rest": 3}, "shares_within_0.3_eV_of_the_conduction_band_bottom_percent": {"Se 4p": 64, "Sn 5s": 13, "Sn 5p": 3, "the rest": 21}, "shares_of_the_highest_filled_state_percent": {"Se 4p": 96, "Sn 5p": 1, "the rest": 3}, "shares_of_the_lowest_empty_state_percent": {"Se 4p": 47, "Sn 5s": 21, "Sn 5p": 2, "the rest": 30}}, "structure": {"cell": {"a": 15.666, "b": 7.738, "c": 10.247, "beta": 122.05}, "sites": [["Cs", "4i", 0.0901, 0, 0.3552], ["Cs", "4i", 0.3418, 0, 0.2109], ["Sn", "4i", 0.3381, 0, 0.7912], ["Se", "4i", 0.172, 0, 0.7657], ["Se", "4i", 0.3739, 0, 0.585], ["Se", "8j", 0.0827, 0.2373, 0.0241]], "relaxed_in": "r²SCAN+rVV10", "starting_structure": "a calculated one from the Open Quantum Materials Database"}, "ground_state": {"method": "r²SCAN+rVV10", "program": "our DFT code", "energy_above_hull_meV_per_atom": 10, "magnetic_order": "none"}, "notes_on_the_results": {"notes": ["Part of Sn 5p lies far down, among the s bands, which pull its lower mark down to −12.3 eV, and can pull its centre too, which comes out at −4.97 eV, so neither is given as a value.", "The highest energy at which Cs 5p holds most of the states is −7.86 eV, and the next band begins 0.85 eV above that.", "The remaining notes are on the crystal's structure and ground state.", "Learned potentials relaxed some other structures of this formula and put them higher, and DFT didn't calculate them, so one may still be lower."]}, "run_times": {"this_property": ["Our DFT code, r²SCAN+rVV10 single point with density of states (14 atoms, 4×4×4 k-mesh, 9×9×9 k-mesh for the density of states): 43 s on 16 vCPUs (AMD EPYC)."]}}